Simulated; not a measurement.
{"conductor": "Ru (hcp)", "boundary": "(43-74) twin boundary", "disorientation_deg": 41, "series": ["The resistance of grain boundaries in Ru (hcp): twins by 180° about the boundary's normal", "The resistance of the (43-74) twin boundary in hcp conductors"], "method": "Landauer transmission at zero bias between two semi-infinite perfect crystals, from plane-wave PAW DFT in our DFT code, in r²SCAN, PBEsol and LAK (the meta-GGA of Lebeda, Aschebrock and Kümmel), all on one structure. The junction's potential comes from a slab of 296 atoms, with about 15 Å or more of each crystal, k-points that span 38 Å or more, a Gaussian smearing of 0.1 eV and no search for lower electronic states. Each crystal's potential comes from a bulk run of its own. The plane waves fade out smoothly around 450 eV in r²SCAN, 360 eV in PBEsol and 570 eV in LAK. The conductance per area, G, is averaged over the electrons' energies at 300 K, with the atoms at rest, and is summed over 209 inequivalent k-points in r²SCAN, which the program refined. With G₁ and G₂ the perfect crystals' ballistic conductances, the specific resistance is 1/G − (1/G₁ + 1/G₂)/2, a formula that takes the arriving electrons' directions to be randomised. 1 fΩ m² is 10⁻¹⁵ Ω m². In r²SCAN, PBEsol and LAK we left out the program's second self-consistent run, at 300 K and on refined k-points.", "structure_found_by": "The clean boundary is flat, ordered and at 0 K. 8,924 trials on interatomic potentials, ranked by the learned potential PET-MAD, proposed its forms. r²SCAN relaxed the best in a periodic bicrystal, whose boundaries are about 12 Å apart, and this is the lowest that ended soundly, or the simplest that ties with it. It was then set between two perfect crystals at r²SCAN's lattice, which were held at the offset of that bicrystal's grains, and r²SCAN relaxed the 24 Å between them again, in a slab with about 7 Å or more of each.", "tests": "On 15 ordered grain boundaries in 11 conductors, 25 Å of each crystal in the slab changed the resistance by at most 0.5%. Relaxing a region about 10 Å thicker around each of those boundaries changed its resistance by at most 2%. As a second code, SIESTA with TBtrans repeated 200 of our smaller ordered boundaries in PBEsol, on the same structures and by the same formula. Of those, 95 had a guest, and 183 were drawn at random. It gave no result on 2 more. Our DFT code's whole resistance differed from SIESTA's by a median 1.3%, and by at most 20%.", "lab_check": "This method missed its lab check. As a share of what measured polycrystals show for each boundary crossed, which is itself uncertain by up to twofold, the median resistance of clean coincidence boundaries was about 90% in Al, 20% in Cu and 20% in Ni. Against less certain measurements it was about 50% in Au and 80% in Mo. Aluminium's coherent twin resisted 9 times as much as in its one measurement, in each of two programs. Earlier studies by this method missed too, as real boundaries in bulk metals resisted more than the calculated ones.", "doubts": ["Some of these results are doubtful; see the notes after them."], "results": {"r²SCAN": {"specific_resistance_fOhm_m2": 0.56, "conductance_per_fOhm_m2": 0.8391, "perfect_crystal's_ballistic_conductance_per_fOhm_m2": 1.58, "percent_of_channels_reflected": 47.0, "program's_estimate_of_the_k_sum's_error_in_the_conductance_percent": 0.9}, "PBEsol": {"specific_resistance_fOhm_m2": 0.563, "conductance_per_fOhm_m2": 0.8354, "perfect_crystal's_ballistic_conductance_per_fOhm_m2": 1.58, "percent_of_channels_reflected": 47.0, "program's_estimate_of_the_k_sum's_error_in_the_conductance_percent": 0.8}, "LAK": {"specific_resistance_fOhm_m2": 0.562, "conductance_per_fOhm_m2": 0.8385, "perfect_crystal's_ballistic_conductance_per_fOhm_m2": 1.59, "percent_of_channels_reflected": 47.2, "program's_estimate_of_the_k_sum's_error_in_the_conductance_percent": 0.8}}, "range_across_methods_as_percent_of_their_mean": 0.4, "resistivity_that_one_such_boundary_across_a_line_every_10_nm_would_add_uOhm_cm": {"r²SCAN": 5.6, "PBEsol": 5.63, "LAK": 5.62}, "copper_calculated_likewise": {"boundary": "Σ5 (210)[001] symmetric tilt boundary", "specific_resistance_fOhm_m2": {"r²SCAN": 0.142, "PBEsol": 0.14, "LAK": 0.146}, "this_boundary's_over_that": {"r²SCAN": 3.9, "PBEsol": 4.0, "LAK": 3.8}}, "the_boundary": {"about": "In r²SCAN, for the clean boundary in the periodic bicrystal. A bond joins atoms within 3.24 Å. An atom is disturbed if its neighbours lie, as a root mean square, over a tenth of the shortest bond from their places in either grain. The grains are distorted even in their middles, so the bicrystal's two boundaries interact. ", "lattice_constants_A": [2.704, 2.704, 4.262], "energy_J_m2": 2.04, "excess_volume_A3_per_A2": 0.19, "repeat's_area_A2": 74.5, "the_boundary's_plane_is": "a glide plane", "disturbed_atoms_per_nm2": 34.9, "net_bonds_missing_per_nm2": 8.0, "shortest_distances_A": {"bicrystal": {"Ru–Ru": 2.42}, "bulk": {"Ru–Ru": 2.64}}}, "its_electrons": {"method": "r²SCAN", "percent_reflected_at_0.15_eV_below_the_Fermi_level_at_it_and_0.15_eV_above": [48, 47, 47], "least_and_most_Bader_charge_e": {"between_the_crystals": {"Ru": [-0.03, 0.02]}, "in_the_lower_crystal": {"Ru": 0.0}}}, "structure": {"repeat_in_the_plane_A": [[5.0477, 0.0, 0.0], [-2.1953, 14.7678, 0.0]], "lower_crystal": {"fills_the_heights_below_A": -0.084, "vectors_A": [[5.0477, 0.0, 0.0], [-2.1953, 14.7678, 0.0], [2.1729, -4.1333, 0.3621]], "atoms_A": [["Ru", 0.34, 9.698, 6.011], ["Ru", -0.735, 7.438, 6.856]]}, "atoms_between_A": [["Ru", -0.756, 12.136, -0.031], ["Ru", 1.79, 1.996, 0.226], ["Ru", 1.418, 7.991, 0.333], ["Ru", 1.771, 12.632, 0.575], ["Ru", 3.592, 3.861, 0.713], ["Ru", -1.107, 8.483, 0.931], ["Ru", -1.479, 14.507, 1.063], ["Ru", 1.066, 4.355, 1.316], ["Ru", 0.692, 10.367, 1.408], ["Ru", 3.242, 0.238, 1.67], ["Ru", 2.864, 6.22, 1.789], ["Ru", 3.216, 10.863, 2.007], ["Ru", -0.006, 2.105, 2.167], ["Ru", 0.337, 6.711, 2.382], ["Ru", -0.032, 12.747, 2.494], ["Ru", 2.516, 2.601, 2.775], ["Ru", 2.141, 8.591, 2.845], ["Ru", 2.495, 13.249, 3.103], ["Ru", 4.315, 4.458, 3.261], ["Ru", -0.383, 9.083, 3.438], ["Ru", 1.444, 0.352, 3.608], ["Ru", 1.788, 4.948, 3.858], ["Ru", 1.419, 10.977, 3.915], ["Ru", 3.969, 0.853, 4.226], ["Ru", 3.588, 6.808, 4.318], ["Ru", -1.102, 11.473, 4.52], ["Ru", 0.721, 2.708, 4.728], ["Ru", 1.06, 7.299, 4.891], ["Ru", 0.694, 13.365, 5.021], ["Ru", 3.243, 3.205, 5.344], ["Ru", 2.864, 9.19, 5.339], ["Ru", -1.828, 13.861, 5.644], ["Ru", 0.001, 5.047, 5.833], ["Ru", 0.345, 9.678, 5.921], ["Ru", 2.165, 0.96, 6.167], ["Ru", 2.142, 11.593, 6.408], ["Ru", 2.52, 5.538, 6.44], ["Ru", 4.692, 1.461, 6.786], ["Ru", -0.75, 7.406, 6.799], ["Ru", -0.379, 12.089, 7.016], ["Ru", 1.756, 7.883, 7.351], ["Ru", 1.452, 3.304, 7.343], ["Ru", 1.414, 13.97, 7.569], ["Ru", -1.451, 9.803, 7.794], ["Ru", 3.987, 3.803, 7.955], ["Ru", -1.1, 14.48, 8.211], ["Ru", 1.081, 10.28, 8.395], ["Ru", 0.728, 5.656, 8.435], ["Ru", 2.91, 1.578, 8.756], ["Ru", 2.878, 12.209, 8.902], ["Ru", 3.268, 6.113, 8.993], ["Ru", -0.035, 8.028, 9.26], ["Ru", 0.39, 2.034, 9.422], ["Ru", 0.366, 12.639, 9.548], ["Ru", 2.474, 8.489, 9.703], ["Ru", 2.158, 3.91, 9.959], ["Ru", 2.133, 14.564, 10.141], ["Ru", -0.73, 10.368, 10.253], ["Ru", -0.324, 4.475, 10.639], ["Ru", 1.869, 0.226, 10.737], ["Ru", 1.838, 10.858, 10.796], ["Ru", 1.602, 6.297, 11.082], ["Ru", 3.582, 2.214, 11.389], ["Ru", -1.518, 12.834, 11.447], ["Ru", 0.727, 8.647, 11.577], ["Ru", 3.251, 8.647, 11.984], ["Ru", 1.006, 12.834, 12.113], ["Ru", 1.058, 2.214, 12.172], ["Ru", 4.126, 6.297, 12.478], ["Ru", -0.686, 10.858, 12.765], ["Ru", 4.393, 0.226, 12.823], ["Ru", 2.2, 4.475, 12.921], ["Ru", 1.793, 10.368, 13.307], ["Ru", -0.39, 14.564, 13.419], ["Ru", -0.366, 3.91, 13.601], ["Ru", -0.05, 8.489, 13.857], ["Ru", 2.89, 12.639, 14.013], ["Ru", 2.913, 2.034, 14.139], ["Ru", 2.488, 8.028, 14.3], ["Ru", 0.744, 6.113, 14.568], ["Ru", 0.355, 12.209, 14.658], ["Ru", 0.386, 1.578, 14.804], ["Ru", 3.252, 5.656, 15.125], ["Ru", -1.442, 10.28, 15.165], ["Ru", 1.424, 14.48, 15.35], ["Ru", 1.463, 3.803, 15.605], ["Ru", 1.073, 9.803, 15.767], ["Ru", -1.109, 13.97, 15.991], ["Ru", 3.976, 3.304, 16.217], ["Ru", -0.768, 7.883, 16.209], ["Ru", 2.145, 12.089, 16.545], ["Ru", 1.774, 7.406, 16.761], ["Ru", 2.168, 1.461, 16.774], ["Ru", -0.004, 5.538, 17.12], ["Ru", -0.382, 11.593, 17.153], ["Ru", 4.689, 0.96, 17.394], ["Ru", 2.869, 9.678, 17.639], ["Ru", 2.525, 5.047, 17.727], ["Ru", 0.696, 13.861, 17.916], ["Ru", 0.341, 9.19, 18.221], ["Ru", 0.719, 3.205, 18.216], ["Ru", -1.83, 13.365, 18.539], ["Ru", 3.584, 7.299, 18.669], ["Ru", 3.245, 2.708, 18.833], ["Ru", 1.422, 11.473, 19.04], ["Ru", 1.064, 6.808, 19.242], ["Ru", 1.445, 0.853, 19.334], ["Ru", -1.105, 10.977, 19.646], ["Ru", -0.736, 4.948, 19.702], ["Ru", 3.968, 0.352, 19.952], ["Ru", 2.141, 9.083, 20.122], ["Ru", 1.791, 4.458, 20.3], ["Ru", -0.029, 13.249, 20.457], ["Ru", -0.383, 8.591, 20.716], ["Ru", -0.008, 2.601, 20.785], ["Ru", 2.492, 12.747, 21.066], ["Ru", 2.86, 6.711, 21.179], ["Ru", 2.518, 2.105, 21.394], ["Ru", 0.692, 10.863, 21.553], ["Ru", 0.34, 6.22, 21.771], ["Ru", 0.718, 0.238, 21.89], ["Ru", 3.215, 10.367, 22.152], ["Ru", 3.59, 4.355, 22.245], ["Ru", 1.045, 14.507, 22.497], ["Ru", 1.417, 8.483, 22.63], ["Ru", 1.068, 3.861, 22.848], ["Ru", -0.753, 12.632, 22.985], ["Ru", -1.106, 7.991, 23.227], ["Ru", 4.314, 1.996, 23.334], ["Ru", 1.768, 12.136, 23.592]], "upper_crystal": {"fills_the_heights_above_A": 23.645, "vectors_A": [[-5.0477, 0.0, 0.0], [2.1953, -14.7678, 0.0], [-2.1729, 4.1333, 0.3621]], "atoms_A": [["Ru", 2.513, 5.07, 17.791], ["Ru", 3.588, 7.33, 18.636]]}}, "notes_on_the_results": {"doubts": ["Few or none of the search's random starts led straight to this form, so a lower one may well exist."]}, "run_times": ["r²SCAN relaxation between two leads, in our DFT code (208 atoms): 26 s on one H100.", "r²SCAN transmission in our DFT code (296 atoms): 325 s on one H100.", "PBEsol transmission in our DFT code (296 atoms): 292 s on one H100.", "LAK transmission in our DFT code (296 atoms): 401 s on one H100."]}